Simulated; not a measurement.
{"series": "SiH2N(CH3)2* → N(CH3)2* + SiH2*, on the clean faces of conductors", "what_changes": "the face", "about": "These values are gathered from the members' own records, and the series may have further members that aren't given here. A pair of members is compared in the methods that have both. The methods disagree on it if two put it in opposite orders, each by more than any stated margin, and it's otherwise too close to tell if one is within that margin. Signs are counted likewise. A percentage is null where the mean size is within the margin. Agreement between methods doesn't show that they're right.", "quantities": [{"quantity": "the reaction's energy, in eV", "methods_and_checks": ["Plane-wave PAW DFT. rev-vdW-DF2 made the structures and vibrations, from starts that learned potentials proposed, and r²SCAN+rVV10, optB88-vdW and RPBE are single points on those structures. optB88-vdW is close kin to rev-vdW-DF2, so their agreement shows little, and RPBE has no dispersion, so it binds large fragments too weakly. A star marks what is adsorbed. Each fragment is alone in its cell on a clean face, where a film that grows is crowded and rough. Energies are electronic, with no zero-point energy unless they say so. Against 9 binding energies of H, O and small molecules on Ru, Rh and Ir, derived from measurements, the mean absolute error was 0.33 eV (29% of the mean size) in rev-vdW-DF2, 0.49 (43%) in r²SCAN+rVV10, 0.33 (29%) in optB88-vdW and 0.29 (25%) in RPBE. In rev-vdW-DF2, all of them were too strong. RPBE's error is mostly that of NH₃ and two alkanes, which it binds too weakly or not at all. In rev-vdW-DF2, 7 differences between them of over 0.2 eV (0.61 on average) were 25% off, and 100% had the right sign. So rev-vdW-DF2 missed our pass mark (0.2 eV and 25%, with differences under 50% off and 85% right in sign). Trends between faces are barely tested. No measured case had a halogen, a precursor or a large ligand, or was on Mo or a compound."], "members": [{"member": "C49-TiSi₂(021)", "rev-vdW-DF2": -0.27, "r²SCAN+rVV10": -0.4, "optB88-vdW": -0.32, "RPBE": -0.28}, {"member": "C54-TiSi₂(111)", "rev-vdW-DF2": 0.28, "r²SCAN+rVV10": 0.22, "optB88-vdW": 0.32, "RPBE": 0.37}, {"member": "C54-TiSi₂(131)", "rev-vdW-DF2": 0.05, "r²SCAN+rVV10": 0.09, "optB88-vdW": 0.03, "RPBE": -0.1}, {"member": "CoSi(100)", "rev-vdW-DF2": 0.28, "r²SCAN+rVV10": 0.29, "optB88-vdW": 0.27, "RPBE": 0.19}, {"member": "CoSi₂(110)", "rev-vdW-DF2": -0.25, "r²SCAN+rVV10": -0.43, "optB88-vdW": -0.11, "RPBE": -0.2}, {"member": "CoSi₂(111)", "rev-vdW-DF2": 0.31, "r²SCAN+rVV10": 0.21, "optB88-vdW": 0.35, "RPBE": 0.35}, {"member": "CsCl-type RuSi(110)", "rev-vdW-DF2": 1.01, "r²SCAN+rVV10": 1.12, "optB88-vdW": 0.95, "RPBE": 1.01}, {"member": "HfSi(210)", "rev-vdW-DF2": 0.42, "r²SCAN+rVV10": 0.54, "optB88-vdW": 0.37, "RPBE": 0.21}, {"member": "IrSi(011)", "rev-vdW-DF2": 0.43, "r²SCAN+rVV10": 0.46, "optB88-vdW": 0.37, "RPBE": 0.22}, {"member": "MnP-type RhSi(011)", "rev-vdW-DF2": 0.59, "r²SCAN+rVV10": 0.66, "optB88-vdW": 0.52, "RPBE": 0.36}, {"member": "Mo(110)", "rev-vdW-DF2": -0.29, "r²SCAN+rVV10": -0.35, "optB88-vdW": -0.25, "RPBE": -0.27}, {"member": "Mo(111)", "rev-vdW-DF2": -0.06, "r²SCAN+rVV10": -0.13, "optB88-vdW": -0.06, "RPBE": 0.06}, {"member": "Mo(321)", "rev-vdW-DF2": -0.76, "r²SCAN+rVV10": -0.83, "optB88-vdW": -0.78, "RPBE": -0.88}, {"member": "Mo₃Si(110)", "rev-vdW-DF2": 0.28, "r²SCAN+rVV10": 0.33, "optB88-vdW": 0.29, "RPBE": 0.32}, {"member": "Mo₅Si₃(110)", "rev-vdW-DF2": -0.18, "r²SCAN+rVV10": -0.14, "optB88-vdW": -0.2, "RPBE": 0.16}, {"member": "NbSi₂(10-12)", "rev-vdW-DF2": -0.23, "r²SCAN+rVV10": -0.2, "optB88-vdW": -0.09, "RPBE": -0.13}, {"member": "NiSi(010)", "rev-vdW-DF2": -0.11, "r²SCAN+rVV10": -0.22, "optB88-vdW": -0.13, "RPBE": -0.11}, {"member": "NiSi(111)", "rev-vdW-DF2": 0.06, "r²SCAN+rVV10": 0.07, "optB88-vdW": 0.01, "RPBE": -0.18}, {"member": "NiSi₂(111)", "rev-vdW-DF2": 0.02, "r²SCAN+rVV10": 0.0, "optB88-vdW": 0.05, "RPBE": -0.12}, {"member": "PtSi(011)", "rev-vdW-DF2": 0.15, "r²SCAN+rVV10": 0.06, "optB88-vdW": 0.14, "RPBE": -0.07}, {"member": "ScSi(010)", "rev-vdW-DF2": -0.17, "r²SCAN+rVV10": -0.17, "optB88-vdW": -0.11, "RPBE": -0.17}, {"member": "TaSi₂(10-12)", "rev-vdW-DF2": -0.14, "r²SCAN+rVV10": -0.15, "optB88-vdW": -0.01, "RPBE": 0.04}, {"member": "TiSi(210)", "rev-vdW-DF2": 0.42, "r²SCAN+rVV10": 0.51, "optB88-vdW": 0.45, "RPBE": 0.43}, {"member": "Ti₅Si₃(0001)", "note": "SiH2N(CH3)2* has no spin in r²SCAN+rVV10, which would make the slab a stronger magnet. Its energy includes rev-vdW-DF2's change with spin less the clean slab's, of -0.01 eV. SiH2N(CH3)2* had the program's warning on its electronic state: unconfirmed state. N(CH3)2* has no spin in r²SCAN+rVV10, which would make the slab a stronger magnet. Its energy includes rev-vdW-DF2's change with spin less the clean slab's, of -0.04 eV. N(CH3)2* had the program's warning on its electronic state: unconfirmed state. SiH2* has no spin in r²SCAN+rVV10, which would make the slab a stronger magnet. Its energy includes rev-vdW-DF2's change with spin less the clean slab's, of -0.01 eV. SiH2* had the program's warning on its electronic state: unconfirmed state.", "rev-vdW-DF2": 0.06, "r²SCAN+rVV10": 0.09, "optB88-vdW": 0.14, "RPBE": 0.4}, {"member": "W(110)", "rev-vdW-DF2": -0.3, "r²SCAN+rVV10": -0.37, "optB88-vdW": -0.25, "RPBE": -0.26}, {"member": "ZrSi₂(021)", "rev-vdW-DF2": -0.66, "r²SCAN+rVV10": -0.72, "optB88-vdW": -0.53, "RPBE": -0.31}, {"member": "hexagonal MoSi₂(10-11)", "note": "SiH2N(CH3)2* moves an atom of the slab by 0.89 Å, so it doesn't simply lie on the face as that was cut.", "rev-vdW-DF2": -0.05, "r²SCAN+rVV10": -0.05, "optB88-vdW": 0.0, "RPBE": -0.15}, {"member": "tetragonal MoSi₂(110)", "rev-vdW-DF2": 0.01, "r²SCAN+rVV10": 0.0, "optB88-vdW": 0.1, "RPBE": -0.05}, {"member": "tetragonal MoSi₂(112)", "rev-vdW-DF2": 0.13, "r²SCAN+rVV10": 0.13, "optB88-vdW": 0.08, "RPBE": -0.16}, {"member": "tetragonal WSi₂(112)", "rev-vdW-DF2": 0.1, "r²SCAN+rVV10": 0.02, "optB88-vdW": 0.06, "RPBE": -0.12}, {"member": "δ-Ni₂Si(100)", "rev-vdW-DF2": 0.54, "r²SCAN+rVV10": 0.61, "optB88-vdW": 0.51, "RPBE": 0.77}], "agreement": {"margin": 0.05, "all methods but RPBE": {"on_each_member's_sign": {"agree": 24, "disagree": 0, "too_close_to_tell": 7}, "on_each_pair's_order": {"agree": 388, "disagree": 11, "too_close_to_tell": 66}}, "all methods": {"on_each_member's_sign": {"agree": 20, "disagree": 7, "too_close_to_tell": 4}, "on_each_pair's_order": {"agree": 322, "disagree": 56, "too_close_to_tell": 87}}, "r²SCAN+rVV10 against rev-vdW-DF2": {"on_each_member's_sign": {"agree": 26, "disagree": 0, "too_close_to_tell": 5}, "on_each_pair's_order": {"agree": 407, "disagree": 1, "too_close_to_tell": 57}, "mean_difference": -0.0135, "mean_absolute_difference_as_percent_of_the_mean_size": 21.1, "mean_absolute_difference_in_changes_between_members_as_percent_of_their_mean_size": 20.6}, "optB88-vdW against rev-vdW-DF2": {"on_each_member's_sign": {"agree": 25, "disagree": 0, "too_close_to_tell": 6}, "on_each_pair's_order": {"agree": 394, "disagree": 2, "too_close_to_tell": 69}, "mean_difference": 0.0161, "mean_absolute_difference_as_percent_of_the_mean_size": 18.8, "mean_absolute_difference_in_changes_between_members_as_percent_of_their_mean_size": 17.8}, "RPBE against rev-vdW-DF2": {"on_each_member's_sign": {"agree": 20, "disagree": 6, "too_close_to_tell": 5}, "on_each_pair's_order": {"agree": 333, "disagree": 42, "too_close_to_tell": 90}, "mean_difference": -0.011, "mean_absolute_difference_as_percent_of_the_mean_size": 49.2, "mean_absolute_difference_in_changes_between_members_as_percent_of_their_mean_size": 49.3}}}, {"quantity": "the barrier, as the rise from the reactants to the highest of them, the top and the products, in eV", "methods_and_checks": ["Plane-wave PAW DFT. rev-vdW-DF2 made the structures and vibrations, from starts that learned potentials proposed, and r²SCAN+rVV10, optB88-vdW and RPBE are single points on those structures. optB88-vdW is close kin to rev-vdW-DF2, so their agreement shows little, and RPBE has no dispersion, so it binds large fragments too weakly. A star marks what is adsorbed. Each fragment is alone in its cell on a clean face, where a film that grows is crowded and rough. Energies are electronic, with no zero-point energy unless they say so. Against 15 barriers of small molecules on Ru, Rh, Ir and NiAl, derived from measurements (three are those of functionals that match molecular beams, one of them RPBE), the mean absolute error was 0.41 eV (46% of the mean size) in rev-vdW-DF2, 0.50 (55%) in r²SCAN+rVV10, 0.35 (39%) in optB88-vdW and 0.16 (18%) in RPBE. On average rev-vdW-DF2 put the 7 from the gas 0.56 eV (77%) too low, the 5 splittings on the surface 0.29 eV (31%) too low and the 3 recombinations 0.28 eV (22%) too high. In rev-vdW-DF2, 29 differences between them of over 0.2 eV (0.87 on average) were 58% off, and 86% had the right sign. So rev-vdW-DF2 missed our pass mark (0.2 eV and 25%, with differences under 50% off and 85% right in sign). RPBE met it. Trends between faces are barely tested. No measured case had a halogen, a precursor or a large ligand, or was on Mo or a silicide."], "members": [{"member": "C49-TiSi₂(021)", "note": "In DFT a rough band between a minimum of the reactants and one of the products showed no saddle above both, so the top is the highest minimum on it.", "rev-vdW-DF2": 0.27, "r²SCAN+rVV10": 0.3, "optB88-vdW": 0.2, "RPBE": 0.22}, {"member": "C54-TiSi₂(111)", "rev-vdW-DF2": 0.71, "r²SCAN+rVV10": 0.75, "optB88-vdW": 0.69, "RPBE": 0.59}, {"member": "C54-TiSi₂(131)", "rev-vdW-DF2": 0.29, "r²SCAN+rVV10": 0.33, "optB88-vdW": 0.3, "RPBE": 0.25}, {"member": "CoSi(100)", "note": "Further bonds part past its top.", "r²SCAN+rVV10": 1.46, "RPBE": 1.17}, {"member": "CoSi₂(110)", "note": "On a rigid slab the saddle has no imaginary mode, so its lowest one is left out of the rates. ", "rev-vdW-DF2": 0.72, "r²SCAN+rVV10": 0.78, "optB88-vdW": 0.68, "RPBE": 0.72}, {"member": "CoSi₂(111)", "rev-vdW-DF2": 0.75, "r²SCAN+rVV10": 0.79, "optB88-vdW": 0.73, "RPBE": 0.76}, {"member": "CsCl-type RuSi(110)", "note": "On a rigid slab the saddle has no imaginary mode, so its lowest one is left out of the rates.", "rev-vdW-DF2": 1.17, "r²SCAN+rVV10": 1.21, "optB88-vdW": 1.11, "RPBE": 1.13}, {"member": "HfSi(210)", "rev-vdW-DF2": 0.85, "r²SCAN+rVV10": 1.03, "optB88-vdW": 0.83, "RPBE": 0.8}, {"member": "IrSi(011)", "rev-vdW-DF2": 0.54, "r²SCAN+rVV10": 0.61, "optB88-vdW": 0.51, "RPBE": 0.5}, {"member": "MnP-type RhSi(011)", "rev-vdW-DF2": 0.59, "r²SCAN+rVV10": 0.67, "optB88-vdW": 0.55, "RPBE": 0.51}, {"member": "Mo(110)", "rev-vdW-DF2": 0.44, "r²SCAN+rVV10": 0.46, "optB88-vdW": 0.46, "RPBE": 0.39}, {"member": "Mo(111)", "rev-vdW-DF2": 0.62, "r²SCAN+rVV10": 0.72, "optB88-vdW": 0.6, "RPBE": 0.49}, {"member": "Mo(321)", "rev-vdW-DF2": 0.35, "r²SCAN+rVV10": 0.4, "optB88-vdW": 0.34, "RPBE": 0.31}, {"member": "Mo₃Si(110)", "note": "Further bonds part past its top.", "rev-vdW-DF2": 0.78, "r²SCAN+rVV10": 0.79, "optB88-vdW": 0.87, "RPBE": 0.78}, {"member": "Mo₅Si₃(110)", "rev-vdW-DF2": 0.88, "r²SCAN+rVV10": 0.99, "optB88-vdW": 0.89, "RPBE": 1.03}, {"member": "NbSi₂(10-12)", "rev-vdW-DF2": 0.42, "r²SCAN+rVV10": 0.49, "optB88-vdW": 0.5, "RPBE": 0.53}, {"member": "NiSi(010)", "rev-vdW-DF2": 0.21, "r²SCAN+rVV10": 0.16, "optB88-vdW": 0.19, "RPBE": 0.19}, {"member": "NiSi(111)", "rev-vdW-DF2": 0.64, "r²SCAN+rVV10": 0.67, "optB88-vdW": 0.64, "RPBE": 0.63}, {"member": "NiSi₂(111)", "rev-vdW-DF2": 0.31, "r²SCAN+rVV10": 0.32, "optB88-vdW": 0.33, "RPBE": 0.3}, {"member": "PtSi(011)", "rev-vdW-DF2": 0.54, "r²SCAN+rVV10": 0.63, "optB88-vdW": 0.55, "RPBE": 0.54}, {"member": "ScSi(010)", "note": "On the lowest proposed path DFT found no saddle, and its start relaxed straight to the products.", "rev-vdW-DF2": 0.21, "r²SCAN+rVV10": 0.24, "optB88-vdW": 0.26, "RPBE": 0.34}, {"member": "TaSi₂(10-12)", "rev-vdW-DF2": 0.53, "r²SCAN+rVV10": 0.58, "optB88-vdW": 0.61, "RPBE": 0.63}, {"member": "TiSi(210)", "rev-vdW-DF2": 0.81, "r²SCAN+rVV10": 1.0, "optB88-vdW": 0.81, "RPBE": 0.77}, {"member": "Ti₅Si₃(0001)", "note": "SiH2N(CH3)2* has no spin in r²SCAN+rVV10, which would make the slab a stronger magnet. Its energy includes rev-vdW-DF2's change with spin less the clean slab's, of -0.01 eV. SiH2N(CH3)2* had the program's warning on its electronic state: unconfirmed state. N(CH3)2* has no spin in r²SCAN+rVV10, which would make the slab a stronger magnet. Its energy includes rev-vdW-DF2's change with spin less the clean slab's, of -0.04 eV. N(CH3)2* had the program's warning on its electronic state: unconfirmed state. SiH2* has no spin in r²SCAN+rVV10, which would make the slab a stronger magnet. Its energy includes rev-vdW-DF2's change with spin less the clean slab's, of -0.01 eV. SiH2* had the program's warning on its electronic state: unconfirmed state. The top has no spin in r²SCAN+rVV10, which would make the slab a stronger magnet. Its energy includes rev-vdW-DF2's change with spin less the clean slab's, of -0.01 eV. The top had the program's warning on its electronic state: unconfirmed state.", "rev-vdW-DF2": 1.19, "r²SCAN+rVV10": 1.36, "optB88-vdW": 1.16, "RPBE": 1.19}, {"member": "W(110)", "rev-vdW-DF2": 0.36, "r²SCAN+rVV10": 0.39, "optB88-vdW": 0.38, "RPBE": 0.33}, {"member": "ZrSi₂(021)", "rev-vdW-DF2": 0.4, "r²SCAN+rVV10": 0.53, "optB88-vdW": 0.49, "RPBE": 0.75}, {"member": "hexagonal MoSi₂(10-11)", "note": "Further bonds part past its top. SiH2N(CH3)2* moves an atom of the slab by 0.89 Å, so it doesn't simply lie on the face as that was cut.", "rev-vdW-DF2": 0.37, "r²SCAN+rVV10": 0.47, "optB88-vdW": 0.36, "RPBE": 0.39}, {"member": "tetragonal MoSi₂(110)", "rev-vdW-DF2": 0.58, "r²SCAN+rVV10": 0.61, "optB88-vdW": 0.63, "RPBE": 0.61}, {"member": "tetragonal MoSi₂(112)", "rev-vdW-DF2": 0.43, "r²SCAN+rVV10": 0.51, "optB88-vdW": 0.4, "RPBE": 0.33}, {"member": "tetragonal WSi₂(112)", "rev-vdW-DF2": 0.43, "r²SCAN+rVV10": 0.45, "optB88-vdW": 0.4, "RPBE": 0.39}, {"member": "δ-Ni₂Si(100)", "rev-vdW-DF2": 1.23, "r²SCAN+rVV10": 1.33, "optB88-vdW": 1.2, "RPBE": 1.48}]}]}